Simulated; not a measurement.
{"formula": "Zr6CuO", "space_group": "P-1", "property": "surface energy and work function", "of": {"face": "(0 1 0)", "terminations": ["Cu, with Zr at 0.97 Å beneath it as cut", "Zr, with Zr at 0.62 Å and Zr at 1.09 Å beneath it as cut"]}, "method": {"name": "r²SCAN on a slab", "program": "dft", "known_error": "In our r²SCAN tests, work functions were 0.2 eV too low on average and up to 0.7 (37 faces of 16 crystals), and five elements' mean surface energies within 21% of measurement; compounds' are untested."}, "notes": ["The surface stress is rough: in our test on one face of a metal, it went from 0.8 to 1.9 N/m with the mesh and the thickness.", "The cut breaks 25.7 Zr–Zr (3.15 to 3.43 Å) and 14.7 Zr–Cu (2.63 to 3.07 Å) bonds per nm², for the two new faces together.", "The slab's two sides differ, so its energy and stress are their means, and any pair of numbers is in the order of the terminations.", "The slab is bare and stoichiometric. A learned potential (PET-OMat) chose its cut and starting positions, from which r²SCAN relaxed it, with its middle held. A reconstruction may have been missed, and no other thickness was tried.", "The remaining notes are on the crystal's structure and ground state.", "r²SCAN binds monovalent Cu in oxides too weakly against divalent Cu and the metal, by about 0.1 eV for each Cu atom in our test against measurement. So it makes Cu₂O unstable against CuO and Cu, though the real one is stable."], "values": {"mean_surface_energy_J_per_m2": 1.78, "work_function_eV": [4.01, 3.58], "mean_tensile_surface_stress_averaged_over_directions_N_per_m": 1.1, "outer_atoms_move_out_from_slab_middle_A": [{"Cu": -0.41}, {"Zr": -0.05}]}, "structure": {"cell": {"a": 5.058, "b": 5.721, "c": 5.876, "alpha": 81.24, "beta": 66.45, "gamma": 89.15}, "sites": [["Zr", "2i", 0.0965, 0.6347, 0.7589], ["Zr", "2i", 0.2557, 0.1723, 0.4952], ["Zr", "2i", 0.4287, 0.7174, 0.1498], ["Cu", "1a", 0, 0, 0], ["O", "1h", 0.5, 0.5, 0.5]], "relaxed_in": "r²SCAN", "starting_structure": "a calculated one from the Alexandria database", "slab": {"atoms": 24, "thickness_A": 16.9, "surface_cell": {"a": 5.06, "b": 5.88, "gamma": 113.5}}}, "ground_state": {"method": "r²SCAN", "program": "dft", "energy_above_hull_meV_per_atom": 90, "magnetic_order": "none"}, "notes_on_the_results": {"notes": ["Another cut of this face gives 1.68 J/m²."]}, "run_times": {"this_property": ["The learned potential PET-OMat, first guess at the structure, which DFT may not use (8 atoms): 9 s on 4 vCPUs (Intel Xeon).", "The learned potential PET-OMat, screening and relaxations of candidate slabs, 3 runs (at most 112 atoms): from 37 s (1 face) to 3.6 min (19 faces) on 16 vCPUs, summing to 5.0 min.", "r²SCAN relaxation in a fixed cell (40 atoms, 25 k-points, cell with vacuum, 6 steps): 6 s on one H100 GPU.", "r²SCAN relaxation in a fixed cell, 3 runs (cell with vacuum): from 61 s (40 atoms, 24 k-points, 7 steps) to 76 s (48 atoms, 28 k-points, 7 steps) on 16 vCPUs (AMD EPYC), summing to 3.4 min.", "r²SCAN single point, 8 runs: from 27 s (8 atoms, 1,320 k-points) to 65 s (48 atoms, 60 k-points, cell with vacuum) on 16 vCPUs, summing to 6.3 min.", "Together these used 3.9 vCPU-hours and 6 s of an H100.", "These runs were for 4 cuts of its faces together."]}}